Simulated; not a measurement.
{"formula": "Cs2Hg3S4", "space_group": "Ibam", "property": "effective masses", "method": {"name": "r²SCAN+rVV10 without spin–orbit coupling or phonons, as the bare bands' conductivity masses, averaged over each edge's carriers at 300 K", "program": "The DFT code and BoltzTraP2 26.3.1", "known_error": "We have no test on bands as narrow as its holes', whose masses depend strongly on the functional, and whose real carriers often hop as small polarons, while in our tests the electrons' masses of 12 semiconductors were 8% off HSE06's."}, "notes": ["A carrier's mass is the harmonic mean over directions.", "The distance to the next band is the least at one k-point, among the states within 0.1 eV of the edge.", "Coordinates of k are in the reciprocal axes of the conventional cell.", "The remaining notes are on the crystal's structure and ground state.", "The gap in r²SCAN+rVV10 is typically 20 to 30% too narrow, by our tests."], "values": {"electron_mass_mₑ": 0.33, "electron_masses_by_direction_mₑ": {"along c": 0.28, "along a": 0.32, "along b": 0.41}, "electron_density_of_states_mass_mₑ": 0.32, "effective_density_of_conduction_states_at_300_K_per_cm3": 4.6e+18, "conduction_bottom_at": "Γ", "distance_to_the_next_conduction_band_eV": 0.7, "hole_mass_mₑ": 4.3, "hole_masses_by_direction_mₑ": {"along b": 3.6, "along c": 3.6, "along a": 7.1}, "hole_density_of_states_mass_mₑ": 8.2, "effective_density_of_valence_states_at_300_K_per_cm3": 5.9e+20, "valence_top_at": "near k = (0.19, 0, 0)", "distance_to_the_next_valence_band_eV": 0.0}, "structure": {"cell": {"a": 6.252, "b": 11.627, "c": 14.379}, "sites": [["Cs", "8j", 0.2407, 0.3799, 0], ["Hg", "4a", 0, 0, 0.25], ["Hg", "8g", 0, 0.3431, 0.25], ["S", "16k", 0.2215, 0.1326, 0.1414]], "relaxed_in": "r²SCAN+rVV10", "starting_structure": "a measured one from the Crystallography Open Database"}, "ground_state": {"method": "r²SCAN+rVV10", "program": "dft", "energy_above_hull_meV_per_atom": 0, "magnetic_order": "none"}, "notes_on_the_results": {"notes": ["The valence band comes within 0.02 eV of its top at Γ too."]}, "run_times": {"this_property": ["r²SCAN+rVV10 single point with band energies, 6 runs (18 atoms, 24 k-points): from 14 s (bands at 30 k-points) to 57 s (bands at 320 k-points) on 16 vCPUs (AMD EPYC), summing to 3.4 min.", "r²SCAN+rVV10 single point with band energies (18 atoms, 24 k-points, bands at 1 k-point): 19 s on 4 vCPUs (AMD EPYC).", "BoltzTraP2, band interpolation and Boltzmann transport (18 atoms, 9 bands, 556 irreducible k-points): 16 s on 4 vCPUs (AMD EPYC).", "Together these used 56 vCPU-minutes."]}}